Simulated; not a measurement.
{"formula": "Zr3Fe2Pd", "space_group": "P4/mmm", "property": "magnetic ground state among collinear orders", "method": {"name": "r²SCAN", "program": "dft", "known_error": "On metals of V to Ni other than oxides and halides in our tests, it told rightly whether a magnet has a net moment or is an antiferromagnet in 82 of 96, made strong magnets' net moments 14% too large on average, and gave moments to 13 of 22 that have no magnetic order. Its competing phases and elements may have used any of our builds. Put on one zero, their energies agreed within 0.13 meV per atom in nine of ten, but about one magnetic run in fifty ended in another state."}, "notes": ["The moments are spins alone, and a site's is that within a sphere whose radius is about 0.4 of its atom's shortest bond.", "A label such as Zr1 counts that element's sites, in the structure's order.", "r²SCAN puts the magnetic metals Cr, Fe and Co too low in energy beside many of their compounds, so one that has been made can seem unstable, most of all where that element is among its competing phases.", "Plain r²SCAN's moments in the antiferromagnetic metals that we tested were about right where the measured ones are large, but 1 to 2 μB too high where those are about 2 μB or less. Plain r²SCAN also gives moments, small or large, to many metals that have no magnetic order."], "caution": "Some of these results are doubtful; see the notes after them.", "structure": {"cell": {"a": 3.238, "c": 9.882}, "sites": [["Zr", "1a", 0, 0, 0], ["Zr", "2g", 0, 0, 0.3199], ["Fe", "2h", 0.5, 0.5, 0.1684], ["Pd", "1d", 0.5, 0.5, 0.5]], "relaxed_in": "r²SCAN", "starting_structure": "a calculated one from the Alexandria database"}, "values": {"magnetic_order": "antiferromagnetic", "kind_of_order_is_decided_in_this_method": true, "net_moment_μB_per_formula_unit": 0.0, "site_moments_μB": {"Zr1": [0.53, -0.53], "Zr2": [0.35, -0.35], "Fe": [1.9, -1.9]}, "list_of_orders": [{"order": "the ground state's order (spins opposed in none of the Fe–Fe pairs at 3.25 Å, none at 3.32 Å and 1/5 at 6.49 Å)", "energy_meV_per_magnetic_atom": -2.2}, {"order": "parallel spins on Fe with Zr1 opposed", "energy_meV_per_magnetic_atom": 0}, {"order": "spins opposed in none of the Fe–Fe pairs at 3.25 Å, all at 3.32 Å and none at 6.49 Å", "energy_meV_per_magnetic_atom": 44}, {"order": "spins opposed in none of the Fe–Fe pairs at 3.25 Å, all at 3.32 Å and 1/5 at 6.49 Å", "energy_meV_per_magnetic_atom": 58}, {"order": "spins opposed in all of the Fe–Fe pairs at 3.25 Å, none at 3.32 Å and none at 6.49 Å (1.5 μB on Fe)", "energy_meV_per_magnetic_atom": 187}]}, "ground_state": {"method": "r²SCAN", "program": "dft", "energy_above_hull_meV_per_atom": 86}, "notes_on_the_results": {"notes": ["By their coarse meshes of k-points, the list's energies can be several meV off.", "Spins are parallel out to 6.48 Å, and opposed in all of the Fe–Fe pairs at 6.55 Å and in none at 7.24 Å. The spins form (001) layers 3.3 to 6.6 Å apart, two up and two down.", "This is the lowest state found from 20 collinear starts. The list's distances and energies, per Fe, are from rougher runs with fewer k-points, on the structure relaxed from parallel spins. With the two compared states relaxed and with the full k-points, this state lies 6.8 meV per Fe below parallel spins. The list leaves out further states, from +69 up."]}}